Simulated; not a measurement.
{"formula": "MoMnPt2", "space_group": "P4/mmm", "property": "magnetocrystalline anisotropy and orbital moments", "method": {"name": "r²SCAN with spin–orbit coupling, in the projected form, by second variation, summed by tetrahedra", "program": "dft", "known_error": "On 20 ferromagnetic metals in our tests, given their measured structures and orders, it had the measured easy direction for 16 and the anisotropy constant within a factor of two for 10, but another order can reverse its sign. r²SCAN has no unique form for spins that can tilt. On 60 random magnets with small cells, in the DFT code but with smearing, older PAW data and coarser k-meshes, the spin–orbit part in its multicollinear form, which we trust less, differed from the projected form's by a median of 21%, and had the other sign for 6. In the projected form, second variation came within 10% of self-consistent runs for 56 of the 58 of those that had both."}, "notes": ["In the calculated order, spins are opposed in all of the Mn–Mn pairs at 2.76 Å and in none at 3.91 Å. The real crystal's pattern can be another.", "With so heavy an element, second variation can be a third off a self-consistent result.", "The anisotropy is for 0 K, and includes the dipolar energy. We haven't tested the orbital moments against measurements.", "The remaining notes are on the crystal's structure and ground state.", "r²SCAN can give a metal moments that are too large, or that the real one lacks, and can choose the wrong order."], "structure": {"cell": {"a": 2.765, "c": 7.82}, "sites": [["Mo", "1a", 0, 0, 0], ["Mn", "1b", 0, 0, 0.5], ["Pt", "2h", 0.5, 0.5, 0.2537]], "relaxed_in": "r²SCAN", "starting_structure": "a calculated one from the Alexandria database"}, "values": {"anisotropy_constant_MJ_per_m3": -1.39, "anisotropy_energy_meV_per_magnetic_atom": -0.52, "easy_plane_at_right_angles_to": "c", "direction_is_clear_of_the_k_point_error": true, "orbital_moments_μB": {"spins along c": {"Mo": 0.011, "Mn": 0.026}, "spins along a": {"Mo": 0.022, "Mn": 0.033}}}, "ground_state": {"method": "r²SCAN", "program": "dft", "energy_above_hull_meV_per_atom": 40, "magnetic_order": "antiferromagnetic"}, "notes_on_the_results": {"notes": ["Spin–orbit coupling is added to the collinear state by second variation. In r²SCAN the spin moments within atomic spheres are Mo ±0.90, Mn ±4.02 μB. The magnetic atoms are taken to be those of Mn.", "The spins lie in the plane at right angles to c. Along c they cost 0.52 meV per magnetic atom more, so K = −1.39 MJ/m³, to within about 0.12 from the k-points and how they are summed.", "In meV per magnetic atom, the energy along a less that along c is made of −0.53 from spin–orbit coupling in second variation with smearing, −0.09 from removing the smearing and +0.10 from the dipolar fields between the atoms (without a sample's shape). Half the change in each element's spin–orbit energy is Mo +0.01, Mn −0.36, Pt −0.19. That splits what two elements cause together equally between them, and would add up to the first part if second order were exact.", "Orbital moments are means over a site's atoms, projected on orthogonalised (Löwdin) atomic orbitals, in second variation, and positive where parallel to the atom's spin.", "The dipolar part is summed over the spin density of the run without spin–orbit coupling. It leaves out each atom's field on itself, taking an atom to be all the points that lie nearest to it.", "In its projected form, r²SCAN sees the spin density only along the direction that is being tested, so a tilt of the spins away from that direction has no exchange field.", "The finest k-mesh has 11,664 points. The directions' energies are summed on it by tetrahedra, which have no smearing but converge more slowly with the k-mesh. The density, the spin and orbital moments and the elements' shares have a Gaussian smearing of 0.1 eV. The PAW data and the cutoff, of 627 eV, are the defaults of the DFT code."]}, "run_times": {"this_property": ["r²SCAN single point (8 atoms, 432 k-points, spin-polarised): 55 s on 4 vCPUs (Intel Xeon).", "NumPy and SciPy, dipolar sum over the spin density: 8 s on 4 vCPUs (Intel Xeon).", "r²SCAN single point with force-theorem magnetic anisotropy, continued from the converged state, 2 runs (8 atoms, 432 k-points, spin-polarised): 8.0 min (3,456-point k-mesh for the non-self-consistent bands) and 17 min (11,664-point k-mesh for the non-self-consistent bands) on 4 vCPUs (Intel Xeon).", "Together these used 1.7 vCPU-hours."]}}